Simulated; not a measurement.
{"formula": "YOBr", "space_group": "R-3m", "property": "spin–orbit splittings at the band edges", "method": {"name": "r²SCAN with spin–orbit coupling", "program": "dft", "known_error": "In our tests on 11 semiconductors with no atom heavier than tellurium, r²SCAN's split-off energies were typically 5% under the measured ones (in Carrier and Wei, arXiv:cond-mat/0403409), while its gaps are usually too narrow, and its spin splittings have had only one test against measurement (Sakano et al., arXiv:1205.3005)."}, "notes": ["The bands, and so the gap, were made self-consistent with spin–orbit coupling, with no atom moved.", "The crystal has an inversion, which with time reversal keeps every level twofold, so no band's spins are split.", "Coordinates of k are in the reciprocal axes of the conventional cell.", "The remaining notes are on the crystal's structure and ground state.", "The gap in r²SCAN+rVV10 is typically 20 to 30% too narrow, by our tests."], "caution": "The crystal's structure or ground state is in some doubt; see the notes after the results.", "structure": {"cell": {"a": 3.817, "c": 29.67}, "sites": [["Y", "6c", 0, 0, 0.2144], ["O", "6c", 0, 0, 0.138], ["Br", "6c", 0, 0, 0.3875]], "relaxed_in": "r²SCAN+rVV10", "starting_structure": "a calculated one from the Alexandria database"}, "values": {"r²SCAN_gap_without_the_coupling_eV": 4.09, "r²SCAN_gap_with_the_coupling_eV": 3.92, "valence_top_at": "zone-boundary point k = (0, 0, 1.5)", "conduction_bottom_at": "near k = (0.33, 0.33, 0)", "valence_spin_splitting_meV": 0, "valence_spin_splitting_coefficient_α_eV_Å": 0, "conduction_spin_splitting_meV": 0, "conduction_spin_splitting_coefficient_α_eV_Å": 0}, "ground_state": {"method": "r²SCAN+rVV10", "program": "dft", "energy_above_hull_meV_per_atom": 20, "magnetic_order": "none"}, "notes_on_the_results": {"notes": ["Without the coupling, neither edge is a threefold level that lies clear of the other bands, so no split-off energy is given.", "The remaining notes are on the crystal's structure and ground state.", "The crystal lies 20 meV per atom above another structure of this formula, one from the Materials Project in space group P4/nmm."]}, "run_times": {"this_property": ["r²SCAN single point, 2 runs (6 atoms): 5 s (100 k-points) and 9 s (432 k-points) on 4 vCPUs (Intel Xeon).", "r²SCAN single point with band energies, 2 runs (6 atoms, 100 k-points): 8 s (bands at 36 k-points) and 10 s (bands at 62 k-points) on 4 vCPUs (Intel Xeon).", "r²SCAN+SOC single point with band energies (6 atoms, 100 k-points, with a search for the band edges over many further k-points): 10 s on 16 vCPUs (Intel Xeon).", "Together these used 4.8 vCPU-minutes."]}}